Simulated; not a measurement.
{"formula": "Mg2In8Sn", "space_group": "P4/mmm", "property": "optical response and colour of a metal", "method": {"name": "r²SCAN", "program": "dft", "known_error": "In our tests on 21 metals, its reflectance near 633 nm missed the measured one by 4 percentage points in the median, but by 19 to 28 in copper, TiN and AuAl₂, and in an earlier test by 38 in VN."}, "notes": ["The spectrum is that of independent particles, without local fields or spin–orbit coupling. The free electrons' damping isn't calculated, but taken as 0.1 eV. The transitions between bands are smeared by 0.1 eV, and their lifetimes, which would smooth peaks and dips, are left out.", "A reflectance is a flat surface's at normal incidence, and the colour is that of its mirror reflection in daylight. They and ε are means over polarisations. The film is free-standing and has that mean ε, and the sunlight is AM1.5G. The sphere is far smaller than the wavelength, and a value for a range is a mean over photon energy.", "The lowest plasmon is taken as the first energy at which ε₁ rises through zero with an ε₂ under 2, or under 5 if that zero is sharp. The strongest peak of energy loss can lie far higher. Over 8 eV ε₁ often grazes zero, so the plasmon can be many eV wide, and another zero could have counted. Its energy hasn't been tested against measurement."], "values": {"unscreened_plasma_energy_of_free_electrons_eV": 7.24, "least_unscreened_plasma_energy_over_polarisations_eV": 6.97, "polarisation_of_plasmon_and_onset": "none, as they are those of the mean ε", "lowest_plasmon_eV": 11.42, "interband_onset_eV": null, "reflectance_percent": {"450 nm": 87, "550 nm": 88, "633 nm": 87, "650 nm": 86}, "permittivity_at_633_nm": {"ε1": -40, "ε2": 22}, "interband_ε2": {"0.5 eV": 168, "0.75 eV": 102, "1 eV": 89, "1.25 eV": 57, "1.5 eV": 41, "2 eV": 19, "3 eV": 5.4, "5 eV": 1.2}, "plasmonic_quality_−ε1/ε2_at_633_nm": 1.8, "colour_CIELAB": {"L*": 95, "a*": -1, "b*": 0, "C*": 1}, "sunlight_absorbed_by_an_opaque_piece_percent": 13, "daylight_through_a_10_nm_film_percent": 14, "width_of_hyperbolic_range_eV": 0.0, "absorption_of_a_small_sphere_in_water_um2_per_um3": {"400 to 700 nm": 4.7, "700 to 1350 nm": 1.3}, "mean_interband_ε2_from_800_to_2500_nm": 85}, "structure": {"cell": {"a": 4.577, "c": 13.537}, "sites": [["Mg", "2g", 0, 0, 0.3323], ["In", "2e", 0, 0.5, 0.5], ["In", "2h", 0.5, 0.5, 0.3271], ["In", "4i", 0, 0.5, 0.1591], ["Sn", "1a", 0, 0, 0]], "relaxed_in": "r²SCAN", "starting_structure": "a calculated one from the Alexandria database"}, "ground_state": {"method": "r²SCAN", "program": "dft", "energy_above_hull_meV_per_atom": 60, "magnetic_order": "none"}, "notes_on_the_results": {"notes": ["The free electrons' plasma energy is 7.24 eV (7.4 across c and 7.0 along c). With the transitions between bands, the lowest plasmon lies at 11.42 eV, where the mean ε₁ rises through zero and ε₂, with the free electrons' part, is 0.11.", "The mean ε₂ of the transitions between bands is already over 1 at 0.3 eV, the lowest energy that is looked at, so no onset is given. A clear window, in which it stays under 1 just above the plasmon, is looked for only where the plasmon lies under 5 eV.", "At 633 nm, depending on the polarisation, it reflects 85% across c and 90% along c, a contrast of 5 points.", "The absorption of a small sphere of it in water has no strong, clear peak between 0.5 and 5 eV, but rises to 100 μm² per μm³ by 5 eV. The sphere's plasmon needs ε₁ near −3.5 and a small ε₂."]}, "run_times": {"this_property": ["r²SCAN single point with independent-particle optics (11 atoms, 200 k-points, 152 bands, k·p interpolation between the k-points): 2.6 min on 4 vCPUs (AMD EPYC)."]}}